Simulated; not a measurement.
{"formula": "SrPdGe2Si", "space_group": "I4mm", "property": "surface energy and work function", "of": {"face": "(0 0 1)", "terminations": ["half a plane of Sr, with Si at 1.05 Å beneath it as cut", "half a plane of Sr, with Pd at 1.36 Å beneath it as cut"]}, "method": {"name": "r²SCAN on a slab", "program": "dft", "known_error": "In our r²SCAN tests, work functions were 0.2 eV too low on average and up to 0.7 (37 faces of 16 crystals), and five elements' mean surface energies within 21% of measurement; compounds' are untested."}, "notes": ["The surface stress is rough: in our test on one face of a metal, it went from 0.8 to 1.9 N/m with the mesh and the thickness.", "The cut leaves half of one plane on each side, and a face that ends in a whole plane can have very different values.", "The cut breaks 20.3 Sr–Ge (3.32 to 3.40 Å), 10.2 Sr–Pd (3.42 Å), 10.2 Sr–Si (3.31 Å) and 5.1 Pd–Si (2.41 Å) bonds per nm², for the two new faces together.", "The slab's two sides differ, so its energy and stress are their means, and any pair of numbers is in the order of the terminations.", "The slab is bare and stoichiometric. A learned potential (PET-OMat) chose its cut and starting positions, from which r²SCAN relaxed it, with its middle held. A reconstruction may have been missed, and no other thickness was tried."], "caution": "Some of these results are doubtful; see the notes after them.", "values": {"mean_surface_energy_J_per_m2": 1.17, "work_function_eV": [2.8, 2.35], "mean_tensile_surface_stress_averaged_over_directions_N_per_m": -0.1, "outer_atoms_move_out_from_slab_middle_A": [{"Sr": -0.21}, {"Sr": -0.34}]}, "structure": {"cell": {"a": 4.436, "c": 10.106}, "sites": [["Sr", "2a", 0, 0, 0], ["Pd", "2a", 0, 0, 0.3657], ["Ge", "4b", 0, 0.5, 0.245], ["Si", "2a", 0, 0, 0.6043]], "relaxed_in": "r²SCAN", "starting_structure": "a calculated one from the Open Quantum Materials Database", "slab": {"atoms": 30, "thickness_A": 15.2, "surface_cell": {"a": 4.44, "b": 8.87, "gamma": 90.0}}}, "ground_state": {"method": "r²SCAN", "program": "dft", "energy_above_hull_meV_per_atom": 13, "magnetic_order": "none"}, "notes_on_the_results": {"notes": ["The final run, on a finer mesh than the relaxation's, leaves forces of up to 0.09 eV/Å, so the moves are rough.", "Another cut of this face gives 1.11 J/m², as the mean of its two sides."]}, "run_times": {"this_property": ["The learned potential PET-OMat, first guess at the structure, which DFT may not use (5 atoms): 8 s on 4 vCPUs (AMD EPYC).", "The learned potential PET-OMat, screening and relaxations of candidate slabs, 3 runs (at most 112 atoms): from 23 s (1 face) to 3.1 min (12 faces) on 16 vCPUs, summing to 4.0 min.", "r²SCAN relaxation in a fixed cell, 5 runs (cell with vacuum): from 36 s (15 atoms, 81 k-points, 5 steps) to 2.5 min (40 atoms, 35 k-points, 5 steps) on 16 vCPUs (Intel Xeon), summing to 8.1 min.", "r²SCAN single point, 6 runs: from 32 s (10 atoms, 1,183 k-points) to 2.9 min (40 atoms, 70 k-points, cell with vacuum) on 16 vCPUs (Intel Xeon), summing to 10 min.", "r²SCAN single point, 4 runs: from 25 s (5 atoms, 13×13×13 k-mesh) to 1.8 min (5 atoms, 2,704 k-points) on 4 vCPUs (Intel Xeon), summing to 4.3 min.", "Together these used 6.3 vCPU-hours.", "These runs were for 5 cuts of its faces together."]}}